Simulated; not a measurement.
{"formula": "LaAlO3", "space_group": "R-3c", "property": "a dopant's or impurity's charge states, levels and formation energy", "of": {"defect": "Cr on Al's site"}, "series": ["Guests on Al's site in LaAlO3 (R-3c)", "Cr on Al's site in different crystals"], "results": {"r²SCAN": {"method": {"name": "r²SCAN supercell at one k-point, searched from several starting structures in PBEsol, corrected for its size, and set against HSE06's band edges, with the energies of the states that are stable or nearly so from a larger supercell of 200 atoms", "program": "VASP 6.6.1 for the supercells and the alignment of the band edges, and our DFT code for the host's permittivities, gap in HSE06 and competing phases, with our own scripts for the search, the relaxations and the size correction", "known_error": "As it's run here, against 45 measured levels of 3d metals on a site (19 in Si or Ge), this method was 0.21 eV off on average, or 17% of the gap (101% at worst), and mostly too high, where guessing mid-gap is 24% off. Any that it didn't find in the gap (8) count as at its edge. That missed our pass mark, since it often mistook the change from one guest to another. As it's run here, 30 levels of 3d metals were 0.19 eV from measured ones on average, or 22% of their mean depth, and mostly too high. Any that it didn't find in the gap (1) count as at its edge. The tests of the method as it's run here weren't blind: the calculation, and our rules for which values count, were refined after results on those cases had been seen, though nothing was fitted to them. With earlier builds and no larger supercell, a blind test passed our mark on 28 levels of Ti to Cu, nearly all in tetrahedral semiconductors, whose depths were 0.18 eV from measured ones on average (21% of the mean depth), though both in gaps of over 3.5 eV were 0.8 eV too high. Formation energies were checked only for 8 interstitial 3d metals in Si, and were 0.43 eV (16%) from measured ones on average, and mostly too low.", "formation_energies": "They are VASP's, all lowered by 0.08 eV, which is our DFT code's difference from it on single points at a charge of 0, each with its own elements. That is because VASP's PAW files here are lighter."}, "values": {"host_band_gap_in_HSE06_eV": 5.32, "stable_charges": [3, 2, 1, 0], "transition_levels": [{"charges": "+3/+2", "above_valence_band_eV": 0.68, "below_conduction_band_eV": 4.64}, {"charges": "+2/+1", "above_valence_band_eV": 1.07, "below_conduction_band_eV": 4.25}, {"charges": "+1/0", "above_valence_band_eV": 1.85, "below_conduction_band_eV": 3.47}], "formation_energy_with_fermi_level_at_valence_band_top_eV": {"+3": -3.45, "+2": -2.78, "+1": -1.71, "0": 0.14, "-1": 5.66}, "formation_energy_with_fermi_level_in_mid_gap_eV": 0.14, "growth_for_these_energies": {"favours_the_defect": "most", "chemical_potentials_from_elements_at_0_K_eV": {"Cr": 0.0, "Al": -2.11}, "in_equilibrium_with": ["solid LaCrO₃ from the Materials Project"]}, "unpaired_electrons": {"+3": 0, "+2": 1, "+1": 2, "0": 3}, "capture_of_a_carrier": {"charge_before": 1, "captures": "electron", "zero_phonon_line_eV": 3.47, "relaxation_energy_eV": 0.83, "mean_phonon_energy_meV": 84, "huang_rhys_factor": 9.9, "classical_barrier_to_nonradiative_capture_eV": 2.11, "emission_peak_if_radiative_eV": 2.65, "emission_width_at_300_K_eV": 0.65}}, "bader_charges": {"method": "Bader's partition of r²SCAN's density in our DFT code, on VASP's structures and spins, in units of e. They are usually much smaller than formal charges.", "by_the_cell's_charge": {"+3": {"guest": 2.28, "atom_that_it_replaces": 2.6, "nearest_neighbours": [{"element": "O", "count": 6, "mean_charge": -1.23, "in_the_perfect_crystal": -1.58}]}, "+2": {"guest": 2.2, "atom_that_it_replaces": 2.6, "nearest_neighbours": [{"element": "O", "count": 6, "mean_charge": -1.31, "in_the_perfect_crystal": -1.58}]}, "+1": {"guest": 2.07, "atom_that_it_replaces": 2.6, "nearest_neighbours": [{"element": "O", "count": 6, "mean_charge": -1.39, "in_the_perfect_crystal": -1.58}]}, "0": {"guest": 1.84, "atom_that_it_replaces": 2.6, "nearest_neighbours": [{"element": "O", "count": 6, "mean_charge": -1.46, "in_the_perfect_crystal": -1.58}]}}}, "second_code": {"method": "Our DFT code repeated the stable states in r²SCAN as single points on VASP's structures and spins, with its own PAW files and its own energies of the elements. It then searched each for a lower electronic state, with the spin free and the atoms held. The structures, the band edges, any change in a larger supercell and any hydrogen-like estimate are taken from the first calculation, so those aren't checked.", "levels_above_valence_band": {"(+3/+2)": {"VASP_eV": 0.68, "dft_eV": 0.68, "difference_as_percent_of_the_gap": 0.1}, "(+2/+1)": {"VASP_eV": 1.07, "dft_eV": 1.08, "difference_as_percent_of_the_gap": 0.2}, "(+1/0)": {"VASP_eV": 1.85, "dft_eV": 1.84, "difference_as_percent_of_the_gap": 0.0}}, "formation_energy_from_the_elements_in_mid_gap": {"VASP_eV": 2.32, "dft_eV": 2.24, "difference_as_percent": -3.3}, "search_by_charge": {"+3": "It found no state more than 0.05 eV lower.", "+2": "It found no state more than 0.05 eV lower.", "+1": "It found no state more than 0.05 eV lower.", "0": "It found no state more than 0.05 eV lower."}}, "g0w0": {"method": "Our DFT code ran G₀W₀ from r²SCAN, without spin–orbit coupling, on the host's own cell, with a k-mesh of 3×3×3, and on the defect's closed shells, with the supercell's 80 sites and one k-point. A closed shell's quasiparticle gives the level with the atoms held, and our own code corrects that for the cell's size, taking its charge as a point. VASP's energy of the relaxation that follows is added where an electron leaves, and subtracted where one arrives. A level that takes several electrons at once is the mean of its steps. These levels weren't converged in the cell's size or checked against measurements, and a d or f level can depend strongly on the functional from which G₀W₀ starts.", "host's_gap_eV": 5.89, "levels": {"(+3/+2)": {"r²SCAN's_level_as_percent_of_HSE06's_gap": 13, "doubt": "Our DFT code warned of this quasiparticle, or it mixes several of r²SCAN's orbitals.", "G₀W₀'s_level_above_its_valence_band_eV": 0.71, "as_percent_of_its_gap": 12, "steps": [{"from_charge": 3, "to_charge": 2, "G₀W₀'s_level_with_the_atoms_held_eV": 1.28, "r²SCAN's_relaxation_energy_eV": 0.62, "change_in_a_larger_supercell_eV": 0.05}]}}}}, "HSE06": {"method": {"name": "HSE06 supercell at one k-point, with the atoms relaxed from where r²SCAN left them after a search in PBEsol, and also from where the other hybrid did, and corrected for its size, with r²SCAN's changes of energy in a larger supercell of 200 atoms", "program": "Our DFT code, after the semilocal runs in VASP 6.6.1, with our own scripts for the search, the relaxations and the size correction", "known_error": "As it's run here, against 45 measured levels of 3d metals on a site (19 in Si or Ge), this method was 0.18 eV off on average, or 16% of the gap (101% at worst), where guessing mid-gap is 24% off. Any that it didn't find in the gap (7) count as at its edge. That missed our pass mark, since it often mistook the change from one guest to another. As it's run here, 30 levels of 3d metals were 0.18 eV from measured ones on average, or 21% of their mean depth. Any that it didn't find in the gap (5) count as at its edge. The tests of the method as it's run here weren't blind: the calculation, and our rules for which values count, were refined after results on those cases had been seen, though nothing was fitted to them."}, "values": {"host_band_gap_eV": 5.48, "stable_charges": [2, 1, 0, -1], "transition_levels": [{"charges": "+2/+1", "above_valence_band_eV": 0.42, "below_conduction_band_eV": 5.05}, {"charges": "+1/0", "above_valence_band_eV": 1.45, "below_conduction_band_eV": 4.03}, {"charges": "0/-1", "above_valence_band_eV": 5.39, "below_conduction_band_eV": 0.09}], "capture_of_a_carrier": {"charge_before": 1, "captures": "electron", "zero_phonon_line_eV": 4.03, "relaxation_energy_eV": 1.01, "mean_phonon_energy_meV": 86, "huang_rhys_factor": 11.7, "classical_barrier_to_nonradiative_capture_eV": 2.25, "emission_peak_if_radiative_eV": 3.02, "emission_width_at_300_K_eV": 0.72}}}, "DD-RSH-CAM": {"method": {"name": "DD-RSH-CAM supercell at one k-point, with the atoms relaxed from where r²SCAN left them after a search in PBEsol, and also from where the other hybrid did, and corrected for its size, with r²SCAN's changes of energy in a larger supercell of 200 atoms", "program": "Our DFT code, after the semilocal runs in VASP 6.6.1, with our own scripts for the search, the relaxations and the size correction", "known_error": "As it's run here, against 42 measured levels of 3d metals on a site (19 in Si or Ge), this method was 0.23 eV off on average, or 19% of the gap (89% at worst), where guessing mid-gap is 24% off. Any that it didn't find in the gap (7) count as at its edge. That missed our pass mark, since it often mistook the change from one guest to another. It gave no value for 3 more. As it's run here, 27 levels of 3d metals were 0.44 eV from measured ones on average, or 51% of their mean depth. We count that as a miss. Any that it didn't find in the gap (7) count as at its edge. It gave no value for 3 more, which may be the harder ones. The tests of the method as it's run here weren't blind: the calculation, and our rules for which values count, were refined after results on those cases had been seen, though nothing was fitted to them."}, "values": {"host_band_gap_eV": 6.42, "stable_charges": [3, 1, 0, -1], "transition_levels": [{"charges": "+3/+1", "above_valence_band_eV": 0.48, "below_conduction_band_eV": 5.94}, {"charges": "+1/0", "above_valence_band_eV": 1.51, "below_conduction_band_eV": 4.91}, {"charges": "0/-1", "above_valence_band_eV": 5.95, "below_conduction_band_eV": 0.47}], "capture_of_a_carrier": {"charge_before": 1, "captures": "electron", "zero_phonon_line_eV": 4.91, "relaxation_energy_eV": 1.04, "mean_phonon_energy_meV": 89, "huang_rhys_factor": 11.6, "classical_barrier_to_nonradiative_capture_eV": 3.62, "emission_peak_if_radiative_eV": 3.87, "emission_width_at_300_K_eV": 0.74}}}}, "agreement": "The functionals r²SCAN, HSE06 and DD-RSH-CAM agree that this defect can turn positive (a donor level), but not on whether it can also turn negative (an acceptor level): in r²SCAN it is stable at a charge of +3, +2, +1 and 0; in HSE06 at +2, +1, 0 and −1; in DD-RSH-CAM at +3, +1, 0 and −1. A level counts here however deep it is, and needn't dope the crystal. Of the levels that can be compared, (+2/+1) differs most: r²SCAN and HSE06 put it 20% and 8% of the way up their gaps, and differ by 12% of the gap. These results aren't independent: the hybrids start from r²SCAN's structures and spins, or from each other's, and try no other charge, and r²SCAN takes HSE06's band edges. At a charge of −1 their spins differ, with a net moment of 2 μB in r²SCAN, 4 μB in HSE06 and 4 μB in DD-RSH-CAM.", "formation_energy_from_the_elements_in_mid_gap": {"about": "The guest comes from its element at 0 K, and any atom that it replaces returns to its own, so no compound limits their chemical potentials. The Fermi level is in the middle of HSE06's gap, and each method has its own lowest charge there. The elements have r²SCAN's structures and magnetic orders in each method, but for weak moments and moves worth under 0.05 eV, and any change that r²SCAN found in a larger supercell is added in each. Unless it's noted otherwise, the r²SCAN and rev-vdW-DF2 values are VASP's, shifted by our DFT code's difference from it on single points in r²SCAN. The HSE06 value comes from the same code and supercells as its levels, with no dispersion forces. The rev-vdW-DF2 value comes from single points in VASP on r²SCAN's structures and spins, at each charge within 0.5 eV of the lowest in r²SCAN. HSE06's and rev-vdW-DF2's formation energies haven't been checked against measurements. HSE06's value rests on elemental Cr, and a hybrid is poorly suited to a magnetic metal.", "r²SCAN": {"program": "VASP, shifted towards our DFT code", "charge": 0, "energy_eV": 2.24}, "HSE06": {"program": "our DFT code", "charge": 0, "energy_eV": 1.99, "by_charge_with_fermi_level_at_valence_band_top_eV": {"+2": 0.12, "+1": 0.54, "0": 1.99, "−1": 7.39}}, "rev-vdW-DF2": {"program": "VASP, shifted towards our DFT code", "charge": 0, "energy_eV": 2.78}, "agreement": {"on_the_sign": "they agree", "spread_eV": 0.79, "spread_as_percent_of_the_mean_size": 34}}, "explaining_quantities": {"about": "These are for the first supercell, and the charges that came out stable, except those whose energy is only an estimate. Each functional relaxes from the last one's structure, and stops once it's predicted to gain under 8 meV more (16 in r²SCAN, after its first step), so distances may be a few hundredths of an Å off its own minimum, or still the last one's. One k-point can split bonds that should be equal, by as much as 6% for a soft centre in a narrow gap, and so a splitting of that size doesn't show a real distortion. A guest's move off its site may be false too. Orbitals are Kohn–Sham ones at the supercell's one k-point, which misses the band edges, and count from that functional's own valence-band top with no correction for the cell's charge, so they aren't transition levels. The nearest atoms needn't all be bonded.", "host_band_edges_on_r²SCAN's_structure_with_the_mean_potentials_aligned": {"r²SCAN": {"valence_band_top_eV": 0.0, "conduction_band_bottom_eV": 4.39}, "HSE06": {"valence_band_top_eV": -0.78, "conduction_band_bottom_eV": 4.54}}, "host_static_permittivity_in_r²SCAN_principal_values": [26.1, 26.1, 29.2], "r²SCAN": {"moments_and_shares": "within VASP's atomic spheres", "nearest_atoms_of_the_replaced_atom_Å": {"O": [1.9, 1.9, 1.9, 1.9, 1.9, 1.9]}, "by_charge": {"+3": {"nearest_atoms_Å": {"O": [1.83, 1.83, 1.83, 1.83, 1.83, 1.83]}, "guest_off_its_site_Å": 0.0, "largest_move_of_a_host_atom_Å": 0.1, "the_cell's_moment_μB": 0, "highest_filled_orbital": {"eV": -0.13, "percent_on_the_guest": 0}, "lowest_empty_orbital": {"eV": 0.49, "percent_on_the_guest": 70}}, "+2": {"nearest_atoms_Å": {"O": [1.84, 1.84, 1.87, 1.87, 1.87, 1.88]}, "guest_off_its_site_Å": 0.0, "largest_move_of_a_host_atom_Å": 0.07, "the_cell's_moment_μB": 1, "moment_on_the_guest_μB": 1.04, "highest_filled_orbital": {"eV": 0.05, "percent_on_the_guest": 55}, "lowest_empty_orbital": {"eV": 0.67, "percent_on_the_guest": 70}}, "+1": {"nearest_atoms_Å": {"O": [1.9, 1.9, 1.9, 1.9, 1.91, 1.92]}, "guest_off_its_site_Å": 0.0, "largest_move_of_a_host_atom_Å": 0.05, "the_cell's_moment_μB": 2, "moment_on_the_guest_μB": 1.81, "highest_filled_orbital": {"eV": 0.42, "percent_on_the_guest": 65}, "lowest_empty_orbital": {"eV": 1.13, "percent_on_the_guest": 75}}, "0": {"nearest_atoms_Å": {"O": [1.96, 1.95, 1.95, 1.96, 1.96, 1.96]}, "guest_off_its_site_Å": 0.0, "largest_move_of_a_host_atom_Å": 0.06, "the_cell's_moment_μB": 3, "moment_on_the_guest_μB": 2.55, "highest_filled_orbital": {"eV": 1.24, "percent_on_the_guest": 75}, "lowest_empty_orbital": {"eV": 4.72, "percent_on_the_guest": 17}}}}, "HSE06": {"moments_and_shares": "Hirshfeld's and Voronoi's, in our DFT code", "nearest_atoms_of_the_replaced_atom_Å": {"O": [1.9, 1.9, 1.91, 1.91, 1.91, 1.91]}, "by_charge": {"+2": {"nearest_atoms_Å": {"O": [1.8, 1.8, 1.87, 1.87, 1.87, 1.87]}, "guest_off_its_site_Å": 0.0, "largest_move_of_a_host_atom_Å": 0.11, "the_cell's_moment_μB": 1, "moment_on_the_guest_μB": 0.99, "highest_filled_orbital": {"eV": -0.11, "percent_on_the_guest": 0}, "lowest_empty_orbital": {"eV": 1.88, "percent_on_the_guest": 65}}, "+1": {"nearest_atoms_Å": {"O": [1.88, 1.88, 1.89, 1.89, 1.91, 1.91]}, "guest_off_its_site_Å": 0.0, "largest_move_of_a_host_atom_Å": 0.05, "the_cell's_moment_μB": 2, "moment_on_the_guest_μB": 1.81, "highest_filled_orbital": {"eV": -0.1, "percent_on_the_guest": 1}, "lowest_empty_orbital": {"eV": 2.63, "percent_on_the_guest": 70}}, "0": {"nearest_atoms_Å": {"O": [1.95, 1.95, 1.95, 1.95, 1.95, 1.95]}, "guest_off_its_site_Å": 0.0, "largest_move_of_a_host_atom_Å": 0.06, "the_cell's_moment_μB": 3, "moment_on_the_guest_μB": 2.63, "highest_filled_orbital": {"eV": 0.69, "percent_on_the_guest": 58}, "lowest_empty_orbital": {"eV": 5.93, "percent_on_the_guest": 2}}, "-1": {"nearest_atoms_Å": {"O": [2.0, 2.0, 2.01, 2.01, 2.12, 2.12]}, "guest_off_its_site_Å": 0.0, "largest_move_of_a_host_atom_Å": 0.24, "the_cell's_moment_μB": 4, "moment_on_the_guest_μB": 3.4, "highest_filled_orbital": {"eV": 4.29, "percent_on_the_guest": 72}, "lowest_empty_orbital": {"eV": 6.02, "percent_on_the_guest": 0}}}}, "DD-RSH-CAM": {"moments_and_shares": "Hirshfeld's and Voronoi's, in our DFT code", "nearest_atoms_of_the_replaced_atom_Å": {"O": [1.9, 1.9, 1.9, 1.9, 1.91, 1.91]}, "by_charge": {"+3": {"nearest_atoms_Å": {"O": [1.78, 1.81, 1.82, 1.84, 2.0, 2.01]}, "guest_off_its_site_Å": 0.14, "largest_move_of_a_host_atom_Å": 0.18, "the_cell's_moment_μB": 0, "moment_on_the_guest_μB": -1.89, "highest_filled_orbital": {"eV": -0.11, "percent_on_the_guest": 0}, "lowest_empty_orbital": {"eV": 2.45, "percent_on_the_guest": 2}}, "+1": {"nearest_atoms_Å": {"O": [1.89, 1.89, 1.89, 1.89, 1.9, 1.9]}, "guest_off_its_site_Å": 0.0, "largest_move_of_a_host_atom_Å": 0.05, "the_cell's_moment_μB": 2, "moment_on_the_guest_μB": 1.87, "highest_filled_orbital": {"eV": -0.11, "percent_on_the_guest": 0}, "lowest_empty_orbital": {"eV": 3.97, "percent_on_the_guest": 72}}, "0": {"nearest_atoms_Å": {"O": [1.96, 1.96, 1.96, 1.96, 1.96, 1.96]}, "guest_off_its_site_Å": 0.0, "largest_move_of_a_host_atom_Å": 0.07, "the_cell's_moment_μB": 3, "moment_on_the_guest_μB": 2.7, "highest_filled_orbital": {"eV": -0.1, "percent_on_the_guest": 18}, "lowest_empty_orbital": {"eV": 6.96, "percent_on_the_guest": 0}}, "-1": {"nearest_atoms_Å": {"O": [2.0, 2.0, 2.02, 2.02, 2.13, 2.13]}, "guest_off_its_site_Å": 0.0, "largest_move_of_a_host_atom_Å": 0.24, "the_cell's_moment_μB": 4, "moment_on_the_guest_μB": 3.48, "highest_filled_orbital": {"eV": 3.53, "percent_on_the_guest": 69}, "lowest_empty_orbital": {"eV": 7.04, "percent_on_the_guest": 0}}}}}, "structure": {"host": {"relaxed_in": "r²SCAN", "relaxed_by": "our DFT code", "cell": {"a": 5.369, "c": 13.111}, "sites": [["La", "6a", 0, 0, 0.25], ["Al", "6b", 0, 0, 0], ["O", "18e", 0.47, 0, 0.25]], "starting_structure": "a measured one from the Crystallography Open Database"}, "defect_in_r²SCAN": {"supercell_vectors_Å": [[-5.369, 3.1, 8.74], [-5.369, -3.1, -8.74], [0.0, -6.199, 8.74]], "the_16_nearest_atoms_from_the_guest_by_charge_Å": {"+3": [["O", 1.36, 0.6, -1.06], ["O", -1.22, 0.88, -1.05], ["O", -0.16, -1.49, -1.05], ["O", 1.21, -0.88, 1.06], ["O", 0.16, 1.49, 1.05], ["O", -1.36, -0.61, 1.07], ["La", 0.0, 0.0, -3.36], ["La", 0.0, 0.0, 3.36], ["La", 2.76, -1.6, -1.12], ["La", -2.76, 1.6, 1.12], ["La", -2.77, -1.59, -1.12], ["La", 2.77, 1.59, 1.13], ["La", 0.01, 3.19, -1.12], ["La", -0.01, -3.19, 1.13], ["Al", 0.0, 3.14, 2.22], ["Al", -2.72, -1.57, 2.22]], "+2": [["O", 1.37, 0.59, -1.07], ["O", -1.37, -0.59, 1.07], ["O", -1.25, 0.9, -1.07], ["O", 1.25, -0.9, 1.07], ["O", -0.16, -1.52, -1.08], ["O", 0.16, 1.52, 1.08], ["La", 0.01, 0.01, 3.33], ["La", -0.01, -0.01, -3.33], ["La", -2.74, -1.57, -1.12], ["La", 2.74, 1.57, 1.13], ["La", 2.73, -1.6, -1.11], ["La", -2.74, 1.59, 1.11], ["La", 0.01, -3.17, 1.11], ["La", 0.0, 3.17, -1.11], ["Al", 0.0, -3.13, -2.2], ["Al", 0.0, 3.13, 2.21]], "+1": [["O", -1.25, 0.92, -1.09], ["O", 1.25, -0.92, 1.1], ["O", 1.42, 0.61, -1.11], ["O", -1.42, -0.6, 1.11], ["O", -0.19, -1.55, -1.1], ["O", 0.19, 1.55, 1.11], ["La", 0.0, -0.01, -3.3], ["La", -0.01, 0.01, 3.31], ["La", -2.71, -1.57, -1.11], ["La", 0.0, -3.13, 1.1], ["La", 0.0, 3.13, -1.1], ["La", 2.71, -1.57, -1.11], ["La", -2.71, 1.58, 1.11], ["La", 2.72, 1.57, 1.11], ["Al", -2.7, -1.56, 2.2], ["Al", -2.7, 1.56, -2.2]], "0": [["O", 1.47, 0.62, -1.13], ["O", -1.47, -0.62, 1.13], ["O", -1.29, 0.96, -1.12], ["O", 1.29, -0.96, 1.12], ["O", -0.2, -1.6, -1.11], ["O", 0.2, 1.6, 1.12], ["La", 0.0, 0.0, -3.27], ["La", -0.01, 0.0, 3.27], ["La", 0.0, 3.11, -1.09], ["La", -2.69, -1.55, -1.09], ["La", 0.0, -3.11, 1.09], ["La", -2.69, 1.56, 1.09], ["La", 2.7, -1.56, -1.09], ["La", 2.7, 1.55, 1.09], ["Al", -2.7, -1.56, 2.2], ["Al", -2.7, 1.56, -2.2]]}}}, "notes": {"on all the methods": ["Charges from +3 to −1 were calculated, in a supercell of 80 atoms whose images lie 10.7 Å apart. There, at one mean-value k-point, away from Γ, VASP relaxed 52 defect structures with PBEsol, and then, with r²SCAN, the best at each charge that the defect held. A relaxation stops, often at its first step in the second functional, once it is predicted to gain under 4 meV more in the first or 8 meV in the second (16 after its first step), and that gain is counted. One that runs out of steps may have up to 50 meV left. The size correction (after Kumagai and Oba) uses a static permittivity of 26 to 29 by axis. Of the structures in PBEsol, 28 began from random distortions, at charges of +3, +2, +1, 0 and −1. Where PBEsol left other forms near the best there, the lowest few were relaxed in r²SCAN too. That stage found no clearly lower state that is counted. Since the first supercell's size can decide between close structures, one more of them, at a charge of 0, was relaxed in r²SCAN in a larger one too. No clearly lower state came of that.", "Only the nearest neighbours are listed, so longer bonds may be left out.", "Every value leaves out spin–orbit coupling, which in r²SCAN hardly changes the host's gap.", "The host was relaxed with its symmetry kept. On a coarser k-mesh that both codes took, VASP's gap with the supercell's PAW files differs from our DFT code's in HSE06 by +0.005 eV (+0.1%), and in DD-RSH-CAM by +0.012 eV (+0.2%).", "DD-RSH-CAM's share of exact exchange comes from the electronic permittivity in r²SCAN, and wasn't made self-consistent. Fitted to the screening in the random-phase approximation on r²SCAN's bands, its inverse range is 1.53 Å⁻¹.", "The search can still miss a lower structure. In 91 settled defects of a random sample, twelve further random starting structures at each charge that they held lowered the least energy at some Fermi level by over 0.1 eV in 11, in r²SCAN's first supercell. The median of those falls was 0.4 eV (17% of the gap), and the largest 1.9 eV. Counting unstable charges too, 27 of 424 states fell by over 0.1 eV. This record's values include no such further random structures.", "To scale any error here, 0.1 eV is 1.9% of this crystal's gap in HSE06. The tests and other runs of ours that the methods' notes cite mostly used earlier builds of the programs."], "on r²SCAN": ["Aligned by the mean electrostatic potential, HSE06's valence-band top lies 0.78 eV below r²SCAN's, and its conduction-band bottom 0.14 eV above r²SCAN's, whose gap is 4.39 eV with the supercell's settings. Unless it is said below, a deep level stays put while those edges move, so its depth changes by that edge's shift.", "With r²SCAN, VASP also relaxed the states that are stable or nearly so in a larger supercell, of 200 atoms whose images lie 14.2 Å apart, and corrected them likewise. That changed their energies by −0.03 eV at +3, +0.02 eV at +2, −0.01 eV at +1 and 0.00 eV at 0. One more state was run in that cell, but at a charge of −1, a carrier that was held in the first cell didn't stay localised there by our test, which can be too strict, so its energy is less sure. The results include those changes, while the structures and the relaxation that follows a capture are the first cell's. Any other charge takes the change of the nearest one that was repeated. Counting from the valence-band top, the first cell alone gave (+3/+2) at 0.62 eV; (+2/+1) at 1.10 eV; (+1/0) at 1.83 eV.", "No negative state was found to be stable in the gap (though the crossing (0/−1) lies only 0.20 eV inside the conduction band).", "At a charge of +3, it has 6 O at 1.83 Å, where Al had 6 O at 1.90 Å. At a charge of +2, with one unpaired electron and 86% of the atoms' spin on one Cr, it has 6 O at 1.84 to 1.88 Å, where Al had 6 O at 1.90 Å. At a charge of +1, with two unpaired electrons and 95% of the atoms' spin on one Cr, it has 6 O at 1.90 Å, where Al had 6 O at 1.90 Å. At a charge of 0, with three unpaired electrons and 94% of the atoms' spin on one Cr, it has 6 O at 1.96 Å, where Al had 6 O at 1.90 Å.", "At a charge of +1 the defect can capture an electron from the conduction-band bottom, which frees 3.47 eV. The atoms then move, by 1.3 amu^½ Å in mass-weighted distance, and give 0.83 eV to phonons, so the emission peaks at 2.65 eV. Of that relaxation, 0.39 eV is the correction for the cell's size, mostly for the ions' polarisation beyond it. The motion and its forces are only those within the cell. By the forces that set off that motion, the phonons' mean energy is 84 meV, and so the Huang–Rhys factor is 9.9. That makes the band 0.62 eV wide at half its height in the cold, and 0.65 eV at 300 K. The two states' parabolas cross 2.1 eV up, which is the classical barrier to capture without light. Any error in HSE06's gap passes into these energies. Stiff modes rule the phonons' mean energy, so the Huang–Rhys factor is a lower bound. This isn't the light of a transition within Cr's own d or f shells, which wasn't calculated. In our tests of an earlier version of this method in GaN, emission peaks were 0.15 to 0.9 eV too low, or 4 to 26% of its gap.", "Where Cr has a partly filled d or f shell, its levels are less sure, since r²SCAN misplaces such a shell. Much of the conduction-band bottom lies on La, whose 4f levels r²SCAN misplaces, so the defect's levels are less sure than usual.", "O₂ is taken as no richer than at 1000 K and 1 bar, and all else is at 0 K. With the Fermi level less than 1.71 eV above the valence-band top its energy is below zero, so it would form until it had pushed the Fermi level back.", "The level (+3/+2) lies inside r²SCAN's own valence band, and would leave the gap if it moved with that edge to HSE06's. HSE06 often makes so wide a gap too narrow, by a few tenths of an eV or, in the widest, by over 2 eV, so levels may lie further from one edge or both than is given, and one just inside the true gap may be missed. The edges' error also passes into the formation energies of charged states, and of those with a shallow or localised carrier.", "The chemical potentials rest on energies at 0 K in r²SCAN, by our DFT code, of the elements, the host and any competing phases, each relaxed within its symmetry and searched for lower magnetic states in small cells. Those phases were picked from lists of known and predicted crystals by earlier calculations and learned potentials' estimates, so one may have been missed. Unmeasured cells that seem to be only the host with a little of the guest weren't counted.", "The formation energy depends only on the difference between the two chemical potentials, and other pairs may give the same."], "on HSE06": ["Our DFT code then relaxed the perfect cell and seven of the defect's structures in HSE06, on the same lattice. The perfect cell's atoms moved by up to 0.03 Å, which gained 0.03 eV, and the defect's structures were given the same moves beforehand. The valence-band top and the gap of 5.48 eV are HSE06's by our DFT code for the crystal's own cell, whose atoms were relaxed likewise, but on a k-mesh and with its symmetry kept. That widened the gap by 0.16 eV.", "At each structure's end our DFT code searched for a lower electronic state, with the net spin free. The atoms were held in that search, so it can miss a state that is lower only once they have moved. For the states that count it found none more than 0.03 eV lower.", "At a charge of +3 the defect was also relaxed from the structure and spin that it has in DD-RSH-CAM, which gave no clearly lower state that it holds tightly. At a charge of −1 the defect was also relaxed from the structure and spin that it has in DD-RSH-CAM, which gave the state that counts, whose gain on relaxing is from there.", "With r²SCAN, VASP also relaxed the states that are stable or nearly so in a larger supercell, of 200 atoms whose images lie 14.2 Å apart, and corrected them likewise. That changed their energies by −0.03 eV at +3, +0.02 eV at +2, −0.01 eV at +1 and 0.00 eV at 0. One more state was run in that cell, but at a charge of −1, a carrier that was held in the first cell didn't stay localised there by our test, which can be too strict, so its energy is less sure. HSE06 wasn't run in that cell, and its energies at those charges are given the same changes. Any other charge takes the change of the nearest one that was repeated.", "As the Fermi level rises through the gap, the defect's charge goes from +2 to +1, then 0, then −1. (+2/+1) lies 0.42 eV above the valence-band top and 5.05 eV below the conduction-band bottom. (+1/0) lies 1.45 eV above the valence-band top and 4.03 eV below the conduction-band bottom. (0/−1) lies 5.39 eV above the valence-band top and 0.09 eV below the conduction-band bottom.", "Counting from the valence-band top, the study from r²SCAN's energies, in HSE06's gap of 5.32 eV on r²SCAN's structure, has (+3/+2) at 0.68 eV; (+2/+1) at 1.07 eV; (+1/0) at 1.85 eV.", "At a charge of +2, with one unpaired electron and 80% of the atoms' spin on one Cr, it has 6 O at 1.80 to 1.87 Å, where Al had 6 O at 1.91 Å. At a charge of +1, with two unpaired electrons and 90% of the atoms' spin on one Cr, it has 6 O at 1.88 to 1.91 Å, where Al had 6 O at 1.91 Å. At a charge of 0, with three unpaired electrons and 88% of the atoms' spin on one Cr, it has 6 O at 1.95 Å, where Al had 6 O at 1.91 Å. At a charge of −1, with four unpaired electrons and 85% of the atoms' spin on one Cr, it has 6 O at 2.00 to 2.12 Å, where Al had 6 O at 1.91 Å.", "The defect's own relaxation in HSE06 gained 0.08 eV at +3, 0.05 eV at +2, 0.03 eV at +1, 0.02 eV at 0 and 0.02 eV at −1.", "At a charge of +1 the defect can capture an electron from the conduction-band bottom, which frees 4.03 eV. The atoms then move, by 1.4 amu^½ Å in mass-weighted distance, and give 1.01 eV to phonons, so the emission peaks at 3.02 eV. Of that relaxation, 0.40 eV is the correction for the cell's size, mostly for the ions' polarisation beyond it. The motion and its forces are only those within the cell. By the forces that set off that motion, the phonons' mean energy is 86 meV, and so the Huang–Rhys factor is 12. That makes the band 0.69 eV wide at half its height in the cold, and 0.72 eV at 300 K. The two states' parabolas cross 2.3 eV up, which is the classical barrier to capture without light. Any error in HSE06's gap passes into these energies. Stiff modes rule the phonons' mean energy, so the Huang–Rhys factor is a lower bound. This isn't the light of a transition within Cr's own d or f shells, which wasn't calculated. This hybrid's light, as it's calculated here, wasn't checked against measurement.", "Where Cr has a partly filled d or f shell, its levels are less sure, since its starting structures and spins come from semilocal functionals, and a hybrid too can misplace such a shell. Much of the conduction-band bottom lies on La, whose 4f levels r²SCAN misplaces, so the defect's levels are less sure than usual.", "The level (0/−1) lies so near the conduction-band bottom that the charge −1 may not be stable. HSE06 often makes so wide a gap too narrow, by a few tenths of an eV or, in the widest, by over 2 eV, so levels may lie further from one edge or both than is given, and one just inside the true gap may be missed."], "on DD-RSH-CAM": ["Our DFT code then relaxed the perfect cell and seven of the defect's structures in DD-RSH-CAM, on the same lattice. The perfect cell's atoms moved by up to 0.02 Å, which gained 0.02 eV, and the defect's structures were given the same moves beforehand. The valence-band top and the gap of 6.42 eV are DD-RSH-CAM's by our DFT code for the crystal's own cell, whose atoms were relaxed likewise, but on a k-mesh and with its symmetry kept. That widened the gap by 0.10 eV. DD-RSH-CAM's share of exact exchange falls from 100% at short range to 23% at long range, which is the inverse of the crystal's electronic permittivity, and is half way between at 0.3 Å.", "At each structure's end our DFT code searched for a lower electronic state, with the net spin free. The atoms were held in that search, so it can miss a state that is lower only once they have moved. At a charge of +3 the state that counts is that search's, with opposed moments and no net spin, and lies 1.01 eV below the state with no net spin from which the search began, which is part of its gain on relaxing. At a charge of −1 the state that counts is that search's, with four unpaired electrons, and lies 0.65 eV below the state with two unpaired electrons from which the search began, which is part of its gain on relaxing.", "At a charge of +3 the defect was also relaxed from the structure and spin that it has in HSE06, which gave no clearly lower state that it holds tightly. At a charge of −1 the defect was also relaxed from the structure and spin that it has in HSE06, which gave no clearly lower state that it holds tightly.", "With r²SCAN, VASP also relaxed the states that are stable or nearly so in a larger supercell, of 200 atoms whose images lie 14.2 Å apart, and corrected them likewise. That changed their energies by −0.03 eV at +3, +0.02 eV at +2, −0.01 eV at +1 and 0.00 eV at 0. One more state was run in that cell, but at a charge of −1, a carrier that was held in the first cell didn't stay localised there by our test, which can be too strict, so its energy is less sure. DD-RSH-CAM wasn't run in that cell, and its energies at those charges are given the same changes. Any other charge takes the change of the nearest one that was repeated.", "As the Fermi level rises through the gap, the defect's charge goes from +3 to +1, then 0, then −1. (+3/+1) lies 0.48 eV above the valence-band top and 5.94 eV below the conduction-band bottom. It takes more than one electron at once (negative U), and there the charge +2 lies 0.25 eV higher. (+1/0) lies 1.51 eV above the valence-band top and 4.91 eV below the conduction-band bottom. (0/−1) lies 5.95 eV above the valence-band top and 0.47 eV below the conduction-band bottom.", "Counting from the valence-band top, the study from r²SCAN's energies, in HSE06's gap of 5.3 eV, has (+3/+2) at 0.68 eV; (+2/+1) at 1.07 eV; (+1/0) at 1.85 eV. That puts (+3/+2) 4.64 eV, (+2/+1) 4.25 eV and (+1/0) 3.47 eV below HSE06's conduction-band bottom.", "At a charge of +3, it has 6 O at 1.78 to 2.01 Å, where Al had 6 O at 1.90 Å. At a charge of +1, with two unpaired electrons and 93% of the atoms' spin on one Cr, it has 6 O at 1.89 Å, where Al had 6 O at 1.90 Å. At a charge of 0, with three unpaired electrons and 90% of the atoms' spin on one Cr, it has 6 O at 1.96 Å, where Al had 6 O at 1.90 Å. At a charge of −1, with four unpaired electrons and 87% of the atoms' spin on one Cr, it has 6 O at 2.00 to 2.13 Å, where Al had 6 O at 1.90 Å.", "The defect's own relaxation in DD-RSH-CAM gained 1.22 eV at +3, 0.12 eV at +2, 0.05 eV at +1, 0.02 eV at 0 and 0.76 eV at −1.", "At a charge of +1 the defect can capture an electron from the conduction-band bottom, which frees 4.91 eV. The atoms then move, by 1.3 amu^½ Å in mass-weighted distance, and give 1.04 eV to phonons, so the emission peaks at 3.87 eV. Of that relaxation, 0.41 eV is the correction for the cell's size, mostly for the ions' polarisation beyond it. The motion and its forces are only those within the cell. By the forces that set off that motion, the phonons' mean energy is 89 meV, and so the Huang–Rhys factor is 12. That makes the band 0.72 eV wide at half its height in the cold, and 0.74 eV at 300 K. The two states' parabolas cross 3.6 eV up, which is the classical barrier to capture without light. Any error in DD-RSH-CAM's gap passes into these energies. Stiff modes rule the phonons' mean energy, so the Huang–Rhys factor is a lower bound. This isn't the light of a transition within Cr's own d or f shells, which wasn't calculated. This hybrid's light, as it's calculated here, wasn't checked against measurement.", "Where Cr has a partly filled d or f shell, its levels are less sure, since its starting structures and spins come from semilocal functionals, and a hybrid too can misplace such a shell. Much of the conduction-band bottom lies on La, whose 4f levels r²SCAN misplaces, so the defect's levels are less sure than usual.", "In our tests on oxides of Zn, Cd or main-group metals, DD-RSH-CAM's gap was usually wider than the measured one, in nine of them by 0.7 eV on average. So this gap may be too wide, and levels may lie nearer one edge or both than is given.", "The search can miss holes that are trapped on separate anions, and the hybrid was given a further start for them only where its notes say so, on one choice of atoms. So a state with several holes may lie lower than any here, by some tenths of an eV or more, which would move or add levels on the valence band's side."]}, "run_times": ["HSE06 single point, with a search for lower states, in our DFT code, 2 runs (80 atoms): 240 to 296 s each on 8 vCPUs (AMD EPYC).", "HSE06 relaxation, with a search for lower states, in our DFT code, 8 runs (80 atoms): 300 to 2,954 s each on 8 vCPUs (AMD EPYC, Intel Xeon).", "HSE06 band edges of the host in our DFT code (10 atoms): 9 s on 16 vCPUs (AMD EPYC).", "HSE06 relaxation of the host's own cell in our DFT code (10 atoms): 35 s on 8 vCPUs (Intel Xeon).", "HSE06 band edges of the host in our DFT code (10 atoms): 36 s on 8 vCPUs (Intel Xeon).", "DD-RSH-CAM single point, with a search for lower states, in our DFT code, 2 runs (80 atoms): 349 to 560 s each on 8 vCPUs (AMD EPYC).", "DD-RSH-CAM relaxation, with a search for lower states, in our DFT code, 8 runs (80 atoms): 354 to 22,750 s each on 8 vCPUs (AMD EPYC, Intel Xeon).", "DD-RSH-CAM band edges of the host in our DFT code (10 atoms): 19 s on 16 vCPUs (AMD EPYC).", "DD-RSH-CAM relaxation of the host's own cell in our DFT code (10 atoms): 54 s on 8 vCPUs (Intel Xeon).", "DD-RSH-CAM band edges of the host in our DFT code (10 atoms): 38 s on 8 vCPUs (AMD EPYC).", "HSE06 single point of a reference in our DFT code, 2 runs (1 to 2 atoms): 11 to 29 s each on 8 vCPUs (AMD EPYC).", "r²SCAN single point, with a search for lower states, in our DFT code, 5 runs (80 atoms): 42 to 247 s each on 8 vCPUs (AMD EPYC, Intel Xeon).", "r²SCAN single point of a reference in our DFT code, 2 runs (1 to 2 atoms): 3 to 8 s each on 8 vCPUs (AMD EPYC).", "G₀W₀ of the host in our DFT code (10 atoms): 23 s on 16 vCPUs (Intel Xeon).", "G₀W₀ of a doped supercell in our DFT code (80 atoms): 94 s on 16 vCPUs (AMD EPYC)."]}